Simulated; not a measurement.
{"formula": "Ca2Ge", "space_group": "Pnma", "property": "an insulator's gap by self-consistent GW, with excitons in the screening", "method": {"name": "QSGW with the vertex, starting from the crystal as relaxed in r²SCAN", "program": "VASP 6.6.1; our DFT code", "as_run": ["QSGW with the vertex, by VASP on top of our DFT code's G₀W₀, on the structure that r²SCAN relaxed in our DFT code, without spin–orbit coupling or phonons. Starting from HSE06, the levels and orbitals are iterated in both G and the screening, first plainly and then with the attraction between electrons and holes in the screening."], "by_quantity": ["band gap, least direct gap: QSGW with the vertex"], "in_general": "Quasiparticle self-consistent GW, with a vertex that adds the attraction between electrons and holes to its screening, and so removes most of plain QSGW's excess. A like method missed measured gaps by 0.3 eV on average over 101 crystals (Großmann and colleagues, 2025). Spin–orbit coupling and phonons, which both narrow gaps, are left out. Our DFT code calculates the first step and VASP the further cycles. Our own scripts extrapolate the first step in plane waves and k-points, add the cycles' change, corrected for their coarse mesh, and interpolate onto denser bands.", "caveats": ["The vertex's step is from 4 k-points, with 60 filled bands and 41 empty ones. The numerical error is about ±0.13 eV, its largest part from the vertex's bands and cycles.", "This is the usual orthorhombic Ca₂Ge. A hexagonal structure has also been reported, whose bonds are implausible."]}, "notes": ["QSGW with the vertex, by VASP on top of our DFT code's G₀W₀, on the structure that r²SCAN relaxed in our DFT code, without spin–orbit coupling or phonons. Starting from HSE06, the levels and orbitals are iterated in both G and the screening, first plainly and then with the attraction between electrons and holes in the screening.", "The attraction between electrons and holes makes the electrons screen more strongly, and that is what narrows the gap."], "values": {"band_gap_by_QSGW_with_the_vertex_in_eV": 0.94, "least_direct_gap_by_QSGW_with_the_vertex_in_eV": 0.94}, "structure": {"cell": {"a": 7.654, "b": 4.832, "c": 9.015}, "sites": [["Ca", "4c", 0.0188, 0.25, 0.1768], ["Ca", "4c", 0.1531, 0.25, 0.5757], ["Ge", "4c", 0.2536, 0.25, 0.8966]], "relaxed_in": "r²SCAN", "starting_structure": "a calculated one from the Materials Project"}, "notes_on_the_results": {"notes": ["Band gap by QSGW with the vertex: 0.94 eV, direct, at Γ.", "Between the two edge states HSE06 gives a gap of 0.74 eV, one step of GW from it gives 1.00, QSGW gives 1.03 and QSGW with the vertex gives 0.94."], "on_the_method": {"uncertainty_of_the_calculation": {"band gap": "0.13 eV"}}}, "run_times": {"this_calculation": ["Our DFT code, G₀W₀@HSE06 quasiparticle energies with their ground state (12 atoms, 24 k-points, 825 bands, 100 eV screening cutoff): 99 s on 16 vCPUs (AMD EPYC).", "Our DFT code, G₀W₀@HSE06 quasiparticle energies with their ground state (12 atoms, 54 k-points, 825 bands, 100 eV screening cutoff): 50 s on 60 vCPUs (AMD EPYC).", "Our DFT code, G₀W₀@r²SCAN quasiparticle energies with their ground state, 3 runs (12 atoms, 2 k-points): from 15 s (825 bands, 100 eV screening cutoff) to 83 s (1,673 bands, 165 eV screening cutoff) on 4 vCPUs (Intel Xeon), summing to 2.4 min.", "Our DFT code, G₀W₀@r²SCAN quasiparticle energies with their ground state (12 atoms, 2 k-points, 3,242 bands, 260 eV screening cutoff): 88 s on 16 vCPUs (AMD EPYC).", "Our DFT code, r²SCAN single point with band energies, 2 runs (12 atoms, 72 k-points): 12 s (bands at 18 k-points) and 16 s (bands at 1 k-point) on 4 vCPUs (Intel Xeon)."]}}